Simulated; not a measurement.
{"formula": "LaY12In3", "space_group": "P4/mmm", "property": "relaxed structure and formation energy", "method": {"name": "r²SCAN", "program": "dft", "known_error": "On alloys and other crystals with few anions or none in our tests, it missed measured formation enthalpies by 0.05 eV per atom and volumes by 1.5% on average. Its competing phases and elements may have used any of our builds. Put on one zero, their energies agreed within 0.13 meV per atom in nine of ten, but about one magnetic run in fifty ended in another state."}, "notes": ["A learned potential took the relaxation's first steps, and DFT finished it. No distortion of lower symmetry was looked for, except any that an order of spins or orbitals brings, so the crystal may be unstable against one.", "The hull is built from a list of measured and predicted phases of these elements, in the same method. Most of those were relaxed by a learned potential and then loosely by DFT, which in a few left the potential's cell as it was.", "In our tests the cohesive energies of 22 transition metals missed by 0.4 eV per atom on average, and a compound carries its elements' errors in proportion.", "The states at the Fermi level are averaged over about 0.1 eV.", "A label such as Y1 counts that element's sites, in the structure's order.", "The formation energy is relative to double hcp La, hcp Y (ferromagnetic in r²SCAN, unlike the real metal; the moments lower that metal by about 40 meV per Y atom) and tetragonal In.", "Our list of phases has no other structure of this formula, so none was compared.", "r²SCAN can give a metal moments that are too large, or that the real one lacks, and can choose the wrong order."], "caution": "Some of these results are doubtful; see the notes after them.", "structure": {"cell": {"a": 4.961, "c": 19.754}, "sites": [["La", "1a", 0, 0, 0], ["Y", "1c", 0.5, 0.5, 0], ["Y", "1d", 0.5, 0.5, 0.5], ["Y", "2h", 0.5, 0.5, 0.2583], ["Y", "4i", 0, 0.5, 0.1338], ["Y", "4i", 0, 0.5, 0.3787], ["In", "1b", 0, 0, 0.5], ["In", "2g", 0, 0, 0.2561]], "relaxed_in": "r²SCAN", "before_relaxation": {"source": "a calculated one from the Alexandria database", "space_group": "P4/mmm", "cell": {"a": 4.883, "c": 20.09}, "sites": [["La", "1a", 0, 0, 0], ["Y", "1c", 0.5, 0.5, 0], ["Y", "1d", 0.5, 0.5, 0.5], ["Y", "2h", 0.5, 0.5, 0.2585], ["Y", "4i", 0, 0.5, 0.1351], ["Y", "4i", 0, 0.5, 0.3787], ["In", "1b", 0, 0, 0.5], ["In", "2g", 0, 0, 0.2583]]}}, "values": {"formation_energy_eV_per_atom": -0.219, "energy_above_hull_meV_per_atom": 62, "cohesive_energy_eV_per_atom": 4.0, "band_gap_eV": 0.0, "states_at_fermi_level_per_eV_per_atom": 0.88, "unenhanced_sommerfeld_coefficient_mJ_per_K2_per_mol_of_atoms": 2.07, "density_g_per_cm3": 5.29, "volume_Å3_per_atom": 30.39, "magnetic_order": "antiferromagnetic", "kind_of_order_is_decided_in_this_method": false, "net_moment_μB_per_formula_unit": 0.0, "dimensions_of_bonding": 3, "is_polar": false, "nearest_neighbours_Å": {"Y–Y": 3.44, "Y–In": 3.45, "La–Y": 3.51}, "neighbours": {"La": "12 Y (4 at 3.51 and 8 at 3.62 Å) [cuboctahedron]", "Y1": "4 La at 3.51 Å and 8 Y at 3.62 Å [cuboctahedron]", "Y2 and Y3": "8 Y at 3.44 to 3.49 Å and 4 In at 3.51 Å [cuboctahedron]", "Y4": "2 In at 3.46 Å, 8 Y (2 at 3.49, 4 at 3.51 and 2 at 3.62 Å) and 2 La at 3.62 Å [cuboctahedron]", "Y5": "8 Y (2 at 3.44, 2 at 3.45 and 4 at 3.51 Å) and 4 In (2 at 3.45 and 2 at 3.47 Å) [cuboctahedron]", "In1 and In2": "12 Y at 3.45 to 3.51 Å [cuboctahedron]"}, "lowest_mixture_of_other_formulas": [{"formula": "Y2In", "space_group": "P6_3/mmc", "share_of_atoms": 0.5, "formation_energy_eV_per_atom": -0.495, "structure_is_from": "the Materials Project"}, {"formula": "Y", "share_of_atoms": 0.417}, {"formula": "La3In", "space_group": "P6_3/mmc", "share_of_atoms": 0.083, "formation_energy_eV_per_atom": -0.392, "structure_is_by_analogy": true}], "energy_above_that_mixture_meV_per_atom": 62}, "notes_on_the_results": {"notes": ["The La₃In in the mixture lies 6 meV per atom below a measured form, which is in space group Pm-3m (COD 1538828).", "The magnetic order is undecided, since the lowest states are too close to rank with confidence."]}, "run_times": {"relaxation_and_ground_state": ["The learned potential PET-MAD, first guess at the structure, which DFT may not use (16 atoms): 10 s on 4 vCPUs (Intel Xeon).", "r²SCAN single point, 2 runs (16 atoms): 15 s (98 k-points, light settings) and 41 s (32 k-points, spin-polarised) on 4 vCPUs (AMD EPYC).", "r²SCAN single point, 83 runs (spin-polarised): from 13 s to 2.3 min (both of those: 16 atoms, 98 k-points, light settings) on 16 vCPUs, summing to 71 min.", "r²SCAN relaxation, 2 runs (spin-polarised): 34 s (16 atoms, 98 k-points, 4 steps) and 2.0 min (32 atoms, 64 k-points, 5 steps) on 16 vCPUs (AMD EPYC).", "r²SCAN single point, with its SCF unconverged (32 atoms, 49 k-points, spin-polarised, light settings): 7.4 min on 16 vCPUs (AMD EPYC).", "r²SCAN single point, 2 runs (32 atoms, spin-polarised, light settings): 7.0 min (49 k-points) and 9.0 min (50 k-points) on 16 vCPUs (AMD EPYC).", "r²SCAN single point with band energies (32 atoms, 98 k-points, bands at 56 k-points, spin-polarised): 2.2 min on 16 vCPUs (AMD EPYC).", "Together these used 26 vCPU-hours."]}}